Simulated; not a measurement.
{"formula": "Be4MnSe5", "space_group": "I-4", "property": "altermagnetism and spin splitting", "method": {"name": "r²SCAN", "program": "dft", "known_error": "Its classing of a given order agreed with a second analysis for all 137 antiferromagnets in our tests, so it is as sure as the calculated order and structure."}, "notes": ["These values belong to the calculated collinear order, which may well not be the real one, and another order would have others.", "The remaining notes are on the crystal's structure and ground state.", "r²SCAN can choose the wrong magnetic order, or give one to a crystal that really has none."], "caution": "The crystal's structure or ground state is in some doubt; see the notes after the results.", "values": {"is_altermagnet": false, "largest_spin_moment_within_a_sphere_μB": 4.26}, "structure": {"cell": {"a": 8.366, "c": 5.327}, "sites": [["Be", "8g", 0.0993, 0.3055, 0.502], ["Mn", "2a", 0, 0, 0], ["Se", "2c", 0, 0.5, 0.25], ["Se", "8g", 0.1095, 0.7848, 0.7233]], "relaxed_in": "r²SCAN", "starting_structure": "a calculated one, made by putting other elements into a structure from the Materials Project or the Crystallography Open Database and relaxing it with the learned potential PET-OMat"}, "ground_state": {"method": "r²SCAN", "program": "dft", "energy_above_hull_meV_per_atom": 36, "magnetic_order": "antiferromagnetic"}, "notes_on_the_results": {"notes": ["In the calculated order, spins are opposed in all of the Mn–Mn pairs at 5.33 Å and in half at 6.49 Å. The real crystal's pattern can be another.", "It isn't an altermagnet, since a translation takes one spin's atoms to the other's, which makes the two spins' bands the same at every k-point. None of the orders that were searched is one.", "The remaining notes are on the crystal's structure and ground state.", "Without a U, the gap in r²SCAN of a compound with moments on an open d shell can be several times too narrow."]}}